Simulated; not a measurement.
{"formula": "Zr3Au4Ge2", "space_group": "P-62m", "property": "optical response and colour of a metal", "method": {"name": "r²SCAN", "program": "dft", "known_error": "In our tests on 21 metals, its reflectance near 633 nm missed the measured one by 4 percentage points in the median, but by 19 to 28 in copper, TiN and AuAl₂, and in an earlier test by 38 in VN."}, "notes": ["The spectrum is that of independent particles, without local fields or spin–orbit coupling. The free electrons' damping isn't calculated, but taken as 0.1 eV. The transitions between bands are smeared by 0.1 eV, and their lifetimes, which would smooth peaks and dips, are left out.", "A reflectance is a flat surface's at normal incidence, and the colour is that of its mirror reflection in daylight. They and ε are means over polarisations. The film is free-standing and has that mean ε, and the sunlight is AM1.5G. The sphere is far smaller than the wavelength, and a value for a range is a mean over photon energy. The dip is the lowest clear local minimum from 390 to 750 nm, and its place is only rough.", "r²SCAN puts the filled d bands of Au too high, so any transitions from them begin too low, in a true metal by some tenths of an eV.", "The lowest plasmon is taken as the first energy at which ε₁ rises through zero with an ε₂ under 2, or under 5 if that zero is sharp. The strongest peak of energy loss can lie far higher. Over 8 eV ε₁ often grazes zero, so the plasmon can be many eV wide, and another zero could have counted. Its energy hasn't been tested against measurement."], "values": {"unscreened_plasma_energy_of_free_electrons_eV": 2.35, "least_unscreened_plasma_energy_over_polarisations_eV": 2.17, "polarisation_of_plasmon_and_onset": "along c", "lowest_plasmon_eV": 13.38, "interband_onset_eV": null, "reflectance_percent": {"450 nm": 53, "550 nm": 51, "633 nm": 48, "650 nm": 48}, "permittivity_at_633_nm": {"ε1": 14, "ε2": 20}, "dip_in_reflectance": {"wavelength_nm": 690, "reflectance_percent": 47}, "interband_ε2": {"0.5 eV": 41, "0.75 eV": 24, "1 eV": 18, "1.25 eV": 20, "1.5 eV": 21, "2 eV": 21, "3 eV": 19, "5 eV": 11}, "colour_CIELAB": {"L*": 77, "a*": -1, "b*": -2, "C*": 2}, "sunlight_absorbed_by_an_opaque_piece_percent": 49, "daylight_through_a_10_nm_film_percent": 18, "width_of_hyperbolic_range_eV": 0.0, "absorption_of_a_small_sphere_in_water_um2_per_um3": {"400 to 700 nm": 10, "700 to 1350 nm": 4.7}, "mean_interband_ε2_from_800_to_2500_nm": 23}, "structure": {"cell": {"a": 6.981, "c": 3.963}, "sites": [["Zr", "3f", 0.4052, 0, 0], ["Au", "1a", 0, 0, 0], ["Au", "3g", 0.7247, 0, 0.5], ["Ge", "2d", "1/3", "2/3", 0.5]], "relaxed_in": "r²SCAN", "starting_structure": "a guess, made by putting other elements into another crystal's structure, and relaxing or resizing it with learned potentials"}, "ground_state": {"method": "r²SCAN", "program": "dft", "energy_above_hull_meV_per_atom": 44, "magnetic_order": "none"}, "notes_on_the_results": {"notes": ["The free electrons' plasma energy is 2.35 eV (2.2 across c and 2.7 along c). The plasmon is given for light polarised along c, where the crystal conducts best. That polarisation's ε₁ first rises through zero at 1.09 eV, but with an ε₂ of 12 that is too damped to count as a plasmon. The lowest zero that is sharp, or has little loss, is the plasmon at 13.38 eV.", "Up to 8 eV, the mean ε₂ of the transitions between bands has a local peak of 24 at 2.5 eV. For light polarised along c, the ε₂ of the transitions between bands is already over 1 at 0.3 eV, the lowest energy that is looked at, so no onset is given. A clear window, in which it stays under 1 just above the plasmon, is looked for only where the plasmon lies under 5 eV.", "At 633 nm, depending on the polarisation, it reflects 51% across c and 43% along c, a contrast of 8 points.", "The absorption of a small sphere of it in water has no strong, clear peak between 0.5 and 5 eV, but rises to 44 μm² per μm³ by 5 eV. The sphere's plasmon needs ε₁ near −3.5 and a small ε₂.", "From 3.48 eV to 4.50 eV, ε₁ is negative for one polarisation and positive for another, and that is the widest of several such stretches. But to count as hyperbolic it has to be larger in size than ε₂ in both, and no such range is 0.05 eV wide. Within that stretch it comes nearest at 3.86 eV, where ε is −3.3 + 14i across c and 3.7 + 15i along c."]}, "run_times": {"this_property": ["r²SCAN single point with independent-particle optics (9 atoms, 539 k-points, 137 bands, k·p interpolation between the k-points): 98 s on 4 vCPUs (AMD EPYC)."]}}